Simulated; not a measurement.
{"formula": "VAl3", "space_group": "I4/mmm", "property": "optical response and colour of a metal", "method": {"name": "r²SCAN", "program": "dft", "known_error": "In our tests on 21 metals, its reflectance near 633 nm missed the measured one by 4 percentage points in the median, but by 19 to 28 in copper, TiN and AuAl₂, and in an earlier test by 38 in VN."}, "notes": ["The spectrum is that of independent particles, without local fields or spin–orbit coupling. The free electrons' damping isn't calculated, but taken as 0.1 eV. The transitions between bands are smeared by 0.1 eV, and their lifetimes, which would smooth peaks and dips, are left out.", "A reflectance is a flat surface's at normal incidence, and the colour is that of its mirror reflection in daylight. They and ε are means over polarisations. The film is free-standing and has that mean ε, and the sunlight is AM1.5G. The sphere is far smaller than the wavelength, and a value for a range is a mean over photon energy.", "The lowest plasmon is taken as the first energy at which ε₁ rises through zero with an ε₂ under 2, or under 5 if that zero is sharp. The strongest peak of energy loss can lie far higher. Over 8 eV ε₁ often grazes zero, so the plasmon can be many eV wide, and another zero could have counted. Its energy hasn't been tested against measurement.", "The remaining notes are on the crystal's structure and ground state.", "A crystal with this formula and space group has been made, but this one began from another, predicted structure, and needn't have the same arrangement of atoms."], "caution": "The crystal's structure or ground state is in some doubt; see the notes after the results.", "structure": {"cell": {"a": 3.788, "c": 16.153}, "sites": [["V", "4e", 0, 0, 0.123], ["Al", "4c", 0, 0.5, 0], ["Al", "4d", 0, 0.5, 0.25], ["Al", "4e", 0, 0, 0.3766]], "relaxed_in": "r²SCAN", "starting_structure": "a calculated one from the Alexandria database"}, "values": {"unscreened_plasma_energy_of_free_electrons_eV": 3.27, "least_unscreened_plasma_energy_over_polarisations_eV": 2.46, "polarisation_of_plasmon_and_onset": "across c", "lowest_plasmon_eV": 17.36, "interband_onset_eV": null, "reflectance_percent": {"450 nm": 52, "550 nm": 53, "633 nm": 53, "650 nm": 52}, "permittivity_at_633_nm": {"ε1": 8.7, "ε2": 25}, "interband_ε2": {"0.5 eV": 44, "0.75 eV": 38, "1 eV": 28, "1.25 eV": 25, "1.5 eV": 22, "2 eV": 24, "3 eV": 17, "5 eV": 17}, "colour_CIELAB": {"L*": 78, "a*": -1, "b*": 1, "C*": 2}, "sunlight_absorbed_by_an_opaque_piece_percent": 46, "daylight_through_a_10_nm_film_percent": 19, "width_of_hyperbolic_range_eV": 0.0, "absorption_of_a_small_sphere_in_water_um2_per_um3": {"400 to 700 nm": 11, "700 to 1350 nm": 4.9}, "mean_interband_ε2_from_800_to_2500_nm": 31}, "ground_state": {"method": "r²SCAN", "program": "dft", "energy_above_hull_meV_per_atom": 77, "magnetic_order": "none"}, "notes_on_the_results": {"notes": ["The free electrons' plasma energy is 3.27 eV (3.6 across c and 2.5 along c). The plasmon is given for light polarised across c, where the crystal conducts best. That polarisation's ε₁ first rises through zero at 1.13 eV, but with an ε₂ of 22 that is too damped to count as a plasmon. The lowest zero that is sharp, or has little loss, is the plasmon at 17.36 eV.", "Up to 8 eV, the mean ε₂ of the transitions between bands has a local peak of 22 at 4.1 eV. For light polarised across c, the ε₂ of the transitions between bands is already over 1 at 0.3 eV, the lowest energy that is looked at, so no onset is given. A clear window, in which it stays under 1 just above the plasmon, is looked for only where the plasmon lies under 5 eV.", "At 633 nm, by axis, ε is 14 + 18i across c and −1.7 + 38i along c. Depending on the polarisation, it reflects 47% across c and 64% along c, a contrast of 17 points.", "The absorption of a small sphere of it in water has no strong, clear peak between 0.5 and 5 eV, but rises to 32 μm² per μm³ by 5 eV. The sphere's plasmon needs ε₁ near −3.5 and a small ε₂.", "From 1.93 eV to 2.98 eV, ε₁ is negative for one polarisation and positive for another, and that is the widest of several such stretches. But to count as hyperbolic it has to be larger in size than ε₂ in both, and no such range is 0.05 eV wide. Within that stretch it comes nearest at 2.62 eV, where ε is 7.2 + 22i across c and −5.6 + 18i along c.", "The remaining notes are on the crystal's structure and ground state.", "The crystal lies 77 meV per atom above another structure of this formula, one from the Materials Project in space group I4/mmm too but with its atoms arranged differently."]}, "run_times": {"this_property": ["r²SCAN single point with independent-particle optics (8 atoms, 512 k-points, 71 bands, k·p interpolation between the k-points): 43 s on 4 vCPUs (Intel Xeon)."]}}